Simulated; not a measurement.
{"formula": "Ba8Sn4S15", "space_group": "Pca2_1", "property": "cell", "units": {"volume": "Å³ per atom", "a": "Å", "b": "Å", "c": "Å"}, "notes": ["A calculated cell leaves out zero-point and thermal expansion, unless its method names them.", "The starting structure is a measured one from the Crystallography Open Database, with 216 atoms in the primitive cell.", "A method without structure_from relaxed the crystal itself. Its time sums all of its runs on this crystal, with any search of magnetic orders. A method with structure_from starts from that ground state, whose runs its time leaves out, and so does one with relaxed_again_from, which then relaxes the crystal by its own method. Runs on elements and free atoms, which many crystals share, are mostly left out too. Machines differ, so like runs' times can differ severalfold. K-points are counted before symmetry."], "calculated": {"the local density approximation": [{"method": "LDA", "program": "our DFT code", "values": {"volume": 26.96, "a": 28.089, "b": 8.3, "c": 24.979}, "vCPU_hours": 14, "longest_run": "Our DFT code, LDA single point with band energies (216 atoms, 3 k-points, bands at 16 k-points): 16 min on 16 vCPUs (Intel Xeon)"}], "GGAs": [{"method": "BLYP", "program": "our DFT code", "caution": "Some of these results are doubtful; see the notes after them.", "values": {"volume": 32.28, "a": 29.718, "b": 8.982, "c": 26.119}, "vCPU_hours": 33, "longest_run": "Our DFT code, BLYP single point with band energies (216 atoms, 3 k-points, bands at 22 k-points): 47 min on 16 vCPUs (Intel Xeon)", "notes_on_the_results": {"notes": ["Its relaxation moved far from the starting structure, so its bonding may differ from the real crystal's."]}}, {"method": "PBE", "program": "our DFT code", "values": {"volume": 29.93, "a": 29.037, "b": 8.688, "c": 25.628}, "vCPU_hours": 18, "longest_run": "Our DFT code, PBE single point with band energies (216 atoms, 3 k-points, bands at 21 k-points): 24 min on 16 vCPUs (Intel Xeon)"}, {"method": "PBEsol", "program": "our DFT code", "values": {"volume": 28.0, "a": 28.432, "b": 8.433, "c": 25.224}, "vCPU_hours": 13, "longest_run": "Our DFT code, PBEsol single point with band energies (216 atoms, 3 k-points, bands at 16 k-points): 13 min on 16 vCPUs (AMD EPYC)"}, {"method": "revPBE", "program": "our DFT code", "values": {"volume": 31.27, "a": 29.393, "b": 8.871, "c": 25.902}, "vCPU_hours": 22, "longest_run": "Our DFT code, revPBE single point with band energies (216 atoms, 3 k-points, bands at 24 k-points): 28 min on 16 vCPUs (Intel Xeon)"}, {"method": "RPBE", "program": "our DFT code", "values": {"volume": 31.76, "a": 29.515, "b": 8.938, "c": 26.006}, "vCPU_hours": 14, "longest_run": "Our DFT code, RPBE single point with band energies (216 atoms, 3 k-points, bands at 24 k-points): 24 min on 16 vCPUs (Intel Xeon)"}], "GGAs with dispersion forces": [{"method": "PBE+D3", "program": "our DFT code", "values": {"volume": 28.35, "a": 28.593, "b": 8.457, "c": 25.321}, "vCPU_hours": 16, "longest_run": "Our DFT code, PBE+D3 single point with band energies (216 atoms, 3 k-points, bands at 16 k-points): 19 min on 16 vCPUs (Intel Xeon)"}, {"method": "revPBE+D3", "program": "our DFT code", "values": {"volume": 28.1, "a": 28.541, "b": 8.408, "c": 25.292}, "vCPU_hours": 17, "longest_run": "Our DFT code, revPBE+D3 single point with band energies (216 atoms, 3 k-points, bands at 15 k-points): 22 min on 16 vCPUs (Intel Xeon)"}], "meta-GGAs": [{"method": "r²SCAN", "program": "our DFT code", "values": {"volume": 29.49, "a": 28.921, "b": 8.612, "c": 25.574}, "vCPU_hours": 36, "longest_run": "Our DFT code, r²SCAN single point with band energies (216 atoms, 3 k-points, bands at 19 k-points): 49 min on 16 vCPUs (Intel Xeon)"}, {"method": "r²SCAN+D3", "program": "our DFT code", "values": {"volume": 28.81, "a": 28.725, "b": 8.516, "c": 25.436}, "vCPU_hours": 14, "longest_run": "Our DFT code, r²SCAN+D3 single point with band energies (216 atoms, 3 k-points, bands at 15 k-points): 18 min on 16 vCPUs (Intel Xeon)"}, {"method": "r²SCAN+D4", "program": "our DFT code", "values": {"volume": 29.11, "a": 28.821, "b": 8.556, "c": 25.496}, "vCPU_hours": 19, "longest_run": "Our DFT code, r²SCAN+D4 single point with band energies (216 atoms, 3 k-points, bands at 15 k-points): 25 min on 16 vCPUs (Intel Xeon)"}, {"method": "r²SCAN+rVV10", "program": "our DFT code", "values": {"volume": 28.75, "a": 28.713, "b": 8.502, "c": 25.44}, "vCPU_hours": 31, "longest_run": "Our DFT code, r²SCAN+rVV10 single point with band energies (216 atoms, 3 k-points, bands at 15 k-points): 31 min on 16 vCPUs (Intel Xeon)"}], "hybrid functionals": [{"method": "B3LYP", "program": "our DFT code", "values": {"volume": 31.37, "a": 29.45, "b": 8.881, "c": 25.909}, "vCPU_hours": 70, "longest_run": "Our DFT code, B3LYP single point with band energies (216 atoms, 2 k-points, bands at 1 k-point): 57 min on 32 vCPUs (Intel Xeon)"}, {"method": "HSE06", "program": "our DFT code", "values": {"volume": 29.49, "a": 28.89, "b": 8.64, "c": 25.519}, "vCPU_hours": 78, "longest_run": "Our DFT code, HSE06 relaxation (216 atoms, 2 k-points, 8 steps): 69 min on 32 vCPUs (Intel Xeon)"}, {"method": "HSE06+D3", "program": "our DFT code", "values": {"volume": 27.52, "a": 28.318, "b": 8.354, "c": 25.123}, "vCPU_hours": 38, "longest_run": "Our DFT code, r²SCAN+rVV10 single point with band energies (216 atoms, 3 k-points, bands at 19 k-points): 22 min on 16 vCPUs (Intel Xeon)"}, {"method": "PBE0", "program": "our DFT code", "values": {"volume": 29.43, "a": 28.876, "b": 8.63, "c": 25.511}, "vCPU_hours": 54, "longest_run": "Our DFT code, PBE0 relaxation (216 atoms, 2 k-points, 8 steps): 40 min on 32 vCPUs (AMD EPYC)"}, {"method": "r²SCAN0", "program": "our DFT code", "values": {"volume": 29.28, "a": 28.845, "b": 8.595, "c": 25.509}, "vCPU_hours": 44, "longest_run": "Our DFT code, r²SCAN0 relaxation (216 atoms, 2 k-points, 6 steps): 33 min on 32 vCPUs (Intel Xeon)"}, {"method": "r²SCANh", "program": "our DFT code", "values": {"volume": 29.41, "a": 28.895, "b": 8.606, "c": 25.549}, "vCPU_hours": 43, "longest_run": "Our DFT code, r²SCAN single point with band energies (216 atoms, 3 k-points, bands at 20 k-points): 26 min on 16 vCPUs (Intel Xeon)"}]}, "without_a_value": [{"methods": ["revTPSS in VASP"], "why": "Our set-up doesn't run it."}, {"methods": ["MS2 in VASP", "SCAN in VASP", "AM05 in VASP", "BEEF-vdW in VASP", "vdW-DF2 in VASP", "rev-vdW-DF2 in VASP", "optB86b-vdW in VASP", "optB88-vdW in VASP", "vdW-DF-cx in VASP", "vdW-DF3-opt2 in VASP", "rVV10 in VASP", "LAK in VASP", "PBEsol in VASP", "r²SCAN in VASP", "r²SCAN in ABINIT", "PBE in VASP"], "why": "It gave no result. It was stopped before it finished."}, {"methods": ["r²SCAN-L in VASP"], "why": "Our set-up doesn't run it."}, {"methods": ["OFR2 in VASP"], "why": "Our set-up doesn't run it."}, {"methods": ["HSEsol in our DFT code"], "why": "It gave no result. For this cell, the hybrid's levels need more than 48 GiB of memory, and no run with more gave a result here."}, {"methods": ["HSE06 in VASP"], "why": "Our set-up doesn't run it: That cell is over our size limit for HSE06, which counts the cell's volume and its electrons."}]}